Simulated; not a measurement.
{"formula": "Na6AgCl8", "space_group": "Fm-3m", "property": "relaxed structure and formation energy", "method": {"name": "r²SCAN", "program": "dft", "known_error": "On oxides and halides in our tests, it missed measured formation enthalpies by 0.07 eV per atom and volumes by 1% on average. Its competing phases and elements may have used any of our builds. Put on one zero, their energies agreed within 0.13 meV per atom in nine of ten, but about one magnetic run in fifty ended in another state."}, "notes": ["A learned potential took the relaxation's first steps, and DFT finished it. No distortion of lower symmetry was looked for, except any that an order of spins or orbitals brings, so the crystal may be unstable against one.", "The hull is built from a list of measured and predicted phases of these elements, in the same method. Most of those were relaxed by a learned potential and then loosely by DFT, which in a few left the potential's cell as it was.", "In our tests the cohesive energies of 22 transition metals missed by 0.4 eV per atom on average, and a compound carries its elements' errors in proportion.", "The states at the Fermi level are averaged over about 0.1 eV.", "A label such as Cl1 counts that element's sites, in the structure's order.", "The formation energy is relative to bcc Na, fcc Ag and Cl₂ molecules.", "Our list of phases has no other structure of this formula, so none was compared.", "Without a U, r²SCAN can turn an insulating oxide or halide with moments into a metal.", "r²SCAN can give a metal moments that are too large, or that the real one lacks, and can choose the wrong order."], "caution": "Some of these results are doubtful; see the notes after them.", "structure": {"cell": {"a": 11.166}, "sites": [["Na", "24d", 0, 0.25, 0.25], ["Ag", "4a", 0, 0, 0], ["Cl", "8c", 0.25, 0.25, 0.25], ["Cl", "24e", 0.2356, 0, 0]], "relaxed_in": "r²SCAN", "before_relaxation": {"source": "a calculated one, made by putting other elements into a structure from the Materials Project or the Crystallography Open Database and relaxing it with the learned potential PET-OMat", "space_group": "Fm-3m", "cell": {"a": 11.319}, "sites": [["Na", "24d", 0, 0.25, 0.25], ["Ag", "4a", 0, 0, 0], ["Cl", "8c", 0.25, 0.25, 0.25], ["Cl", "24e", 0.2351, 0, 0]]}}, "values": {"formation_energy_eV_per_atom": -1.769, "energy_above_hull_meV_per_atom": 16, "cohesive_energy_eV_per_atom": 3.08, "band_gap_eV": 0.0, "states_at_fermi_level_per_eV_per_atom": 0.42, "unenhanced_sommerfeld_coefficient_mJ_per_K2_per_mol_of_atoms": 0.99, "density_g_per_cm3": 2.53, "volume_Å3_per_atom": 23.2, "magnetic_order": "ferromagnetic", "kind_of_order_is_decided_in_this_method": true, "net_moment_μB_per_formula_unit": 1.0, "dimensions_of_bonding": 3, "is_polar": false, "nearest_neighbours_Å": {"Ag–Cl": 2.63, "Na–Cl": 2.79}, "neighbours": {"Na": "6 Cl (2 at 2.79 and 4 at 2.80 Å) [NaCl₆ octahedron, angles 83 to 97°]", "Ag": "6 Cl at 2.63 Å [AgCl₆ octahedron]", "Cl1": "6 Na at 2.79 Å", "Cl2": "1 Ag at 2.63 Å and 4 Na at 2.80 Å"}, "shortest_distances_of_other_pairs_Å": {"Na–Na": 3.95, "Na–Ag": 3.95}, "lowest_mixture_of_other_formulas": [{"formula": "NaCl", "space_group": "Fm-3m", "share_of_atoms": 0.667, "formation_energy_eV_per_atom": -2.098, "structure_is_from": "the Materials Project"}, {"formula": "NaAgCl3", "space_group": "P2_1/c", "share_of_atoms": 0.333, "formation_energy_eV_per_atom": -1.159, "structure_is_by_analogy": true}], "energy_above_that_mixture_meV_per_atom": 16}, "notes_on_the_results": {"notes": ["Through its 6 Cl, Na shares edges with 8 Na and 2 Ag, and corners with 6 Na (Na–Cl–Na 173 to 180°). Through its 6 Cl, Ag shares edges with 12 Na.", "The relaxed crystal is itself among the listed phases, one from Alexandria.", "The Ag ions lie on a symmetry axis and, by a rough count from the net moment, may have their d level partly filled. Uniform strains that split it led to no clearly lower state, but no run started from a Jahn–Teller distortion that alternates from ion to ion. So r²SCAN could have missed a gap that needs such a distortion, or an order of the orbitals or charges.", "Its Fermi level lies about 0.1 eV below a gap of about 4.4 eV, with 1 hole between them for every 15 atoms."]}, "run_times": {"relaxation_and_ground_state": ["The learned potential PET-MAD, first guess at the structure, which DFT may not use (15 atoms): 13 s on 4 vCPUs (AMD EPYC).", "r²SCAN single point, 7 runs (15 atoms): from 9 s (4×4×4 k-mesh, light settings) to 18 s (4×4×4 k-mesh, spin-polarised, light settings) on 4 vCPUs (Intel Xeon), summing to 1.8 min.", "r²SCAN single point, 7 runs (spin-polarised): from 10 s (30 atoms, 32 k-points, light settings) to 1.7 min (60 atoms, 128 k-points) on 16 vCPUs (Intel Xeon), summing to 3.4 min.", "r²SCAN relaxation (15 atoms, 5×5×5 k-mesh, spin-polarised, 5 steps): 12 s on 16 vCPUs (Intel Xeon).", "r²SCAN single point with band energies, 2 runs (15 atoms, 8×8×8 k-mesh, spin-polarised): 14 s (bands at 2 k-points) and 20 s (bands at 47 k-points) on 16 vCPUs (Intel Xeon).", "Together these used 75 vCPU-minutes."]}}